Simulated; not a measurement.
{"formula": "Ta2GaC", "space_group": "P6_3/mmc", "property": "surface energy and work function", "of": {"face": "(1 0 -1 0)", "terminations": ["2 C, with Ta2Ga at 0.90 Å beneath it as cut", "Ta2Ga, with Ta2Ga at 0.90 Å beneath it as cut"]}, "method": {"name": "r²SCAN on a slab", "program": "dft", "known_error": "In our r²SCAN tests, work functions were 0.2 eV too low on average and up to 0.7 (37 faces of 16 crystals), and five elements' mean surface energies within 21% of measurement; compounds' are untested."}, "notes": ["The surface stress is rough: in our test on one face of a metal, it went from 0.8 to 1.9 N/m with the mesh and the thickness.", "The cut breaks 23.7 Ta–Ta (3.05 to 3.11 Å), 14.2 Ta–C (2.18 Å), 9.5 Ga–Ga (3.11 Å) and 9.5 Ta–Ga (2.81 Å) bonds per nm², for the two new faces together.", "The slab's two sides differ, so its energy and stress are their means, and any pair of numbers is in the order of the terminations.", "The slab is bare and stoichiometric. A learned potential (PET-OMat) chose its cut and starting positions, from which r²SCAN relaxed it, with its middle held. A reconstruction may have been missed, and no other thickness was tried.", "The values leave out spin–orbit coupling."], "structure": {"cell": {"a": 3.105, "c": 13.572}, "sites": [["Ta", "4f", "1/3", "2/3", 0.5909], ["Ga", "2c", "1/3", "2/3", 0.25], ["C", "2a", 0, 0, 0]], "relaxed_in": "r²SCAN", "starting_structure": "a calculated one from the Materials Project", "slab": {"atoms": 32, "thickness_A": 10.8, "surface_cell": {"a": 3.1, "b": 13.57, "gamma": 90.0}}}, "values": {"mean_surface_energy_J_per_m2": 2.78, "work_function_eV": [5.05, 4.22], "mean_tensile_surface_stress_averaged_over_directions_N_per_m": 1.5, "outer_atoms_move_out_from_slab_middle_A": [{"C": -0.14}, {"Ta": -0.15, "Ga": -0.11}]}, "ground_state": {"method": "r²SCAN", "program": "dft", "energy_above_hull_meV_per_atom": 0, "magnetic_order": "none"}, "notes_on_the_results": {"notes": ["Another cut of this face gives 2.63 J/m²."]}, "run_times": {"this_property": ["The learned potential PET-OMat, screening and relaxations of candidate slabs, 3 runs (at most 112 atoms): from 46 s (1 face) to 3.0 min (13 faces) on 16 vCPUs (Intel Xeon), summing to 4.6 min.", "r²SCAN relaxation in a fixed cell (8 atoms, 144 k-points, cell with vacuum, 4 steps): 21 s on 4 vCPUs (AMD EPYC).", "r²SCAN relaxation in a fixed cell, 4 runs (cell with vacuum): from 3.7 min (32 atoms, 36 k-points, 5 steps) to 11 min (64 atoms, 18 k-points, 5 steps) on 16 vCPUs, summing to 27 min.", "r²SCAN single point, 4 runs (8 atoms): from 12 s (1,620 k-points) to 1.7 min (1,800 k-points) on 4 vCPUs (Intel Xeon), summing to 3.5 min.", "r²SCAN single point, 6 runs: from 34 s (16 atoms, 900 k-points) to 2.6 min (64 atoms, 36 k-points, cell with vacuum) on 16 vCPUs, summing to 8.9 min.", "Together these used 11 vCPU-hours.", "These runs were for 5 cuts of its faces together."]}}